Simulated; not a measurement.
{"formula": "NaAsI3", "space_group": "C2/m", "property": "orbital make-up of the electronic states", "method": {"name": "r²SCAN+rVV10, with Löwdin's projections of the states", "program": "our DFT code", "known_error": "In our tests on 61 crystals, our DFT code and VASP agreed within 0.05 eV on a centre and 1 point on a share nine times in ten, but another choice of orbitals often changes a share by 10 to 60% of itself, and typically moves a centre by 0.1 eV, or by 0.3 for an early metal's d and 0.7 for a metal's p."}, "notes": ["Our DFT code projects the states on free atoms' orbitals, made orthogonal by Löwdin's method, and our own script averages over energy, so counts and shares are approximate.", "A shell's centre is the mean energy of the middle 80% of its filled states, over all its element's atoms, and its marks are the means around their 10% and 90% points. Its count includes its share of the bonds, so a formally empty shell has one too.", "Energies are from the valence-band top, and states are counted down to −17 eV. A shell may have gaps between its marks, so its centre is a mean and needn't be a level. Weight in a distant band can pull a mark far out, and the centre too.", "The shares of the highest filled and the lowest empty state are means over any states that are degenerate with them. Those within 0.3 eV can differ, since a flatter band nearby can outweigh that state.", "The rest of the states lies in shells that aren't named, such as most elements' outer s, or in no orbital, as between the atoms. Most metals' empty p shells aren't projected on, so their neighbours' counts and shares take in part of that weight.", "These states are calculated without spin–orbit coupling, which would split I 5p.", "The remaining notes are on the crystal's structure and ground state.", "The gap of a halide in r²SCAN+rVV10 is typically 25 to 35% too narrow, by our tests."], "values": {"filled_shells": {"As 4s": {"electrons_per_atom": 1.9, "centre_eV": -10.3, "lower_mark_eV": -13.9, "upper_mark_eV": -3.8}, "As 4p": {"electrons_per_atom": 2.9, "centre_eV": null, "lower_mark_eV": null, "upper_mark_eV": -0.7}, "I 5p": {"electrons_per_atom": 5.3, "centre_eV": -1.55, "lower_mark_eV": -3.6, "upper_mark_eV": -0.5}}, "shares_within_0.3_eV_of_the_valence_band_top_percent": {"I 5p": 69, "As 4p": 26, "As 4s": 4, "the rest": 2}, "shares_within_0.3_eV_of_the_conduction_band_bottom_percent": {"As 4p": 48, "I 5p": 40, "As 4s": 4, "the rest": 8}, "shares_of_the_highest_filled_state_percent": {"I 5p": 59, "As 4p": 35, "As 4s": 4, "the rest": 2}, "shares_of_the_lowest_empty_state_percent": {"As 4p": 57, "I 5p": 31, "As 4s": 4, "the rest": 8}}, "structure": {"cell": {"a": 8.846, "b": 8.547, "c": 10.392, "beta": 86.34}, "sites": [["Na", "4g", 0, 0.2466, 0], ["As", "4i", 0.0711, 0, 0.3933], ["I", "4i", 0.2488, 0, 0.0521], ["I", "8j", 0.0827, 0.2345, 0.6875]], "relaxed_in": "r²SCAN+rVV10", "starting_structure": "a calculated one from the Alexandria database"}, "ground_state": {"method": "r²SCAN+rVV10", "program": "our DFT code", "energy_above_hull_meV_per_atom": 54, "magnetic_order": "none"}, "notes_on_the_results": {"notes": ["Part of As 4p lies far down, among the s bands, which pull its lower mark down to −9.3 eV, and can pull its centre too, which comes out at −3.46 eV, so neither is given as a value."]}, "run_times": {"this_property": ["Our DFT code, r²SCAN+rVV10 single point with density of states (10 atoms, 48 k-points, 486-point k-mesh for the density of states): 21 s on 16 vCPUs (AMD EPYC)."]}}